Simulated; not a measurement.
{"formula": "TaNb4C5", "space_group": "Immm", "property": "relaxed structure and formation energy", "method": {"name": "r²SCAN", "program": "dft", "known_error": "On alloys and other crystals with few anions or none in our tests, it missed measured formation enthalpies by 0.05 eV per atom and volumes by 1.5% on average. Its competing phases and elements may have used any of our builds. Put on one zero, their energies agreed within 0.13 meV per atom in nine of ten, but about one magnetic run in fifty ended in another state."}, "notes": ["A learned potential took the relaxation's first steps, and DFT finished it. No distortion of lower symmetry was looked for, except any that an order of spins or orbitals brings, so the crystal may be unstable against one.", "The values with spin–orbit coupling rest on a further run, with no atom moved. All the others leave it out.", "The hull is built from a list of measured and predicted phases of these elements, in the same method. Most of those were relaxed by a learned potential and then loosely by DFT, which in a few left the potential's cell as it was.", "In our tests the cohesive energies of 22 transition metals missed by 0.4 eV per atom on average, and a compound carries its elements' errors in proportion.", "The states at the Fermi level are averaged over about 0.1 eV.", "A label such as Nb1 counts that element's sites, in the structure's order.", "The formation energy is relative to bcc Ta, bcc Nb and graphite.", "Our list of phases has no other structure of this formula, so none was compared."], "structure": {"cell": {"a": 3.164, "b": 4.479, "c": 15.839}, "sites": [["Ta", "2a", 0, 0, 0], ["Nb", "4i", 0, 0, 0.1999], ["Nb", "4i", 0, 0, 0.3994], ["C", "2d", 0.5, 0, 0.5], ["C", "4j", 0.5, 0, 0.0987], ["C", "4j", 0.5, 0, 0.2998]], "relaxed_in": "r²SCAN", "before_relaxation": {"source": "a calculated one from the Alexandria database", "space_group": "Immm", "cell": {"a": 3.18, "b": 4.491, "c": 15.966}, "sites": [["Ta", "2a", 0, 0, 0], ["Nb", "4i", 0, 0, 0.1997], ["Nb", "4i", 0, 0, 0.3993], ["C", "2d", 0.5, 0, 0.5], ["C", "4j", 0.5, 0, 0.0983], ["C", "4j", 0.5, 0, 0.2996]]}}, "values": {"formation_energy_eV_per_atom": -0.649, "energy_above_hull_meV_per_atom": 12, "cohesive_energy_eV_per_atom": 7.82, "band_gap_eV": 0.0, "states_at_fermi_level_per_eV_per_atom": 0.35, "unenhanced_sommerfeld_coefficient_mJ_per_K2_per_mol_of_atoms": 0.81, "density_g_per_cm3": 9.06, "volume_Å3_per_atom": 11.22, "magnetic_order": "none", "formation_energy_with_spin_orbit_eV_per_atom": -0.647, "band_gap_with_spin_orbit_eV": 0.0, "states_at_fermi_level_with_spin_orbit_per_eV_per_atom": 0.35, "dimensions_of_bonding": 3, "is_polar": false, "nearest_neighbours_Å": {"Ta–C": 2.22, "Nb–C": 2.24}, "neighbours": {"Ta": "6 C (4 at 2.22 and 2 at 2.24 Å), 2 Ta at 3.16 Å and 10 Nb at 3.17 Å [TaC₆ octahedron]", "Nb1": "6 C (4 at 2.24 and 2 at 2.25 Å), 11 Nb (7 at 3.16 and 4 at 3.17 Å) and 1 Ta at 3.17 Å [NbC₆ octahedron]", "Nb2": "6 C at 2.24 Å, 8 Nb (7 at 3.16 and 1 at 3.19 Å) and 4 Ta at 3.17 Å [NbC₆ octahedron]", "C1": "2 Ta at 2.24 Å and 4 Nb at 2.24 Å", "C2": "2 Ta at 2.22 Å and 4 Nb (2 at 2.24 and 2 at 2.25 Å)", "C3": "6 Nb at 2.24 Å"}, "lowest_mixture_of_other_formulas": [{"formula": "Nb6C5", "space_group": "P3_112", "share_of_atoms": 0.55, "formation_energy_eV_per_atom": -0.702, "structure_is_by_analogy": true}, {"formula": "TaNbC2", "space_group": "P6_3/mmc", "share_of_atoms": 0.4, "formation_energy_eV_per_atom": -0.686, "structure_is_from": "our own calculations"}, {"formula": "C", "share_of_atoms": 0.05}], "energy_above_that_mixture_meV_per_atom": 12}, "notes_on_the_results": {"notes": ["Through its 6 C, Ta shares edges with 2 Ta and 10 Nb, and corners with 2 Ta (Ta–C–Ta 180°) and 4 Nb. Through its 6 C, Nb1 shares edges with 1 Ta and 11 Nb, and corners with 2 Ta and 4 Nb (Nb–C–Nb 180°). Through its 6 C, Nb2 shares edges with 4 Ta and 8 Nb, and corners with 6 Nb (Nb–C–Nb 179 to 180°).", "No lower state came from starting with parallel spins."]}, "run_times": {"relaxation_and_ground_state": ["The learned potential PET-MAD, first guess at the structure, which DFT may not use (10 atoms): 11 s on 4 vCPUs (Intel Xeon).", "r²SCAN single point, 4 runs (10 atoms): from 10 s (336 k-points, light settings) to 18 s (336 k-points, spin-polarised, light settings) on 4 vCPUs, summing to 53 s.", "r²SCAN single point (10 atoms, 336 k-points, spin-polarised, light settings): 3 s on one H100 GPU.", "r²SCAN relaxation (10 atoms, 336 k-points, 5 steps): 12 s on 4 vCPUs (AMD EPYC 9R14).", "r²SCAN relaxation (10 atoms, 972 k-points, 4 steps): 7 s on 16 vCPUs (AMD EPYC).", "r²SCAN single point with band energies (10 atoms, 400 k-points, bands at 340 k-points): 26 s on 4 vCPUs (Intel Xeon 6975P-C).", "r²SCAN single point with density of states (10 atoms, 200 k-points, 1,600-point k-mesh for the density of states): 10 s on 4 vCPUs (Intel Xeon 6975P-C).", "r²SCAN+SOC single point with density of states (10 atoms, 200 k-points, 1,600-point k-mesh for the density of states): 3 s on one H100 GPU.", "Together these used 9.3 vCPU-minutes and 6 s of an H100."]}}